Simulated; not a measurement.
{"formula": "Si3N4", "crystal": "β-Si3N4", "space_group": "P6_3/m", "property": "the lattice thermal conductivity of a pure crystal", "method": {"programs": "VASP 6.6.1 for the forces, phono3py 4.13 for three-phonon scattering and the Boltzmann equation, FourPhonon 1.3 for four-phonon scattering, and our own scripts for the sum over the three lowest branches, isotope scattering (by Tamura's formula), relaxations and force constants", "steps": ["The pure crystal was relaxed in each method, at 0 K and with no thermal expansion. HSE06's was relaxed in r²SCAN with the hybrid's change in the forces and stress added, as found in a supercell of 84 atoms.", "Its harmonic force constants come from moving each atom by ±0.02 Å, in r²SCAN in a supercell of 210 atoms. HSE06's and PBEsol's are those, plus the method's own difference from r²SCAN in 84 atoms. Each supercell has one k-point, away from Γ, and a cutoff of 420 eV. The dipoles' long-range part has VASP's Born charges in PBEsol, and the electronic permittivity in r²SCAN from our DFT code. It's multiplied by 1.01 in HSE06 and 0.93 in PBEsol, as fitted to their distant force constants.", "Its third- and fourth-order constants were fitted to the forces in small, randomly shaken supercells, in r²SCAN and in PBEsol. HSE06 has no fit of its own. It takes r²SCAN's, with the third order multiplied by 1.01, the ratio of the two methods' cubic forces in one shaken supercell.", "The conductivity is the lattice's alone, with three-phonon, four-phonon and natural isotope scattering, and is a mean over directions unless one is named. Relaxation times were summed over a mesh of 1,701 wavevectors, except in the three lowest branches, which our own script summed over 6,000 distinct ones that crowd towards Γ. There the three- and four-phonon rates are interpolated, with the three-phonon ones near Γ calculated on meshes two and four times as fine. For longer waves than were calculated, both are taken to fall as the square of the frequency. What the full solution of the Boltzmann equation adds to the relaxation times' result was taken from a mesh of 275 wavevectors, and the tunnelling between branches was added."], "known_error": "Against measurements on 12 pure diamond, zincblende and wurtzite crystals at 300 K, the conductivity is typically off by 6% in r²SCAN, 7% in HSE06 and 8% in PBEsol, and ten are within 20% in every method. CdTe and ZnTe are 22 to 64% too high, though those samples conduct about a quarter less than handbooks give. No oxide, and no other structure, was among them. "}, "results": {"r²SCAN": {"mean_conductivity_W_per_m_K": {"200 K": 395, "300 K": 208, "400 K": 137, "600 K": 80.8}, "at_300_K_W_per_m_K": {"across c": 144, "along c": 337, "with no isotope scattering": 219, "with boundaries that limit free paths to 20 nm": 25.1, "with boundaries that limit free paths to 100 nm": 66.8, "with boundaries that limit free paths to 1000 nm": 143}, "below_which_10_50_and_90_percent_of_the_heat_is_carried_by_relaxation_times_at_300_K": {"frequency_THz": [1.1, 5.0, 11], "free_path_nm": [44, 260]}, "highest_phonon_THz": 34.2, "the_three_speeds_of_sound_averaged_over_directions_km_per_s": [6.1, 6.98, 11.5]}, "HSE06": {"mean_conductivity_W_per_m_K": {"200 K": 391, "300 K": 207, "400 K": 137, "600 K": 81.0}, "at_300_K_W_per_m_K": {"across c": 143, "along c": 336, "with no isotope scattering": 218, "with boundaries that limit free paths to 20 nm": 25.3, "with boundaries that limit free paths to 100 nm": 67.2, "with boundaries that limit free paths to 1000 nm": 143}, "below_which_10_50_and_90_percent_of_the_heat_is_carried_by_relaxation_times_at_300_K": {"frequency_THz": [1.1, 5.0, 11], "free_path_nm": [43, 260]}, "highest_phonon_THz": 34.5, "the_three_speeds_of_sound_averaged_over_directions_km_per_s": [6.1, 6.97, 11.5]}, "PBEsol": {"mean_conductivity_W_per_m_K": {"200 K": 306, "300 K": 165, "400 K": 110, "600 K": 65.5}, "at_300_K_W_per_m_K": {"across c": 113, "along c": 267, "with no isotope scattering": 172, "with boundaries that limit free paths to 20 nm": 23.3, "with boundaries that limit free paths to 100 nm": 59.0, "with boundaries that limit free paths to 1000 nm": 118}, "below_which_10_50_and_90_percent_of_the_heat_is_carried_by_relaxation_times_at_300_K": {"frequency_THz": [1.1, 4.9, 11], "free_path_nm": [35, 210]}, "highest_phonon_THz": 33.4, "the_three_speeds_of_sound_averaged_over_directions_km_per_s": [5.78, 6.66, 11.1]}}, "structure": {"cell_in_Å": {"r²SCAN": {"a": 7.605, "c": 2.906}, "HSE06": {"a": 7.598, "c": 2.902}, "PBEsol": {"a": 7.626, "c": 2.911}}, "sites_in_r²SCAN": [["Si", "6h", 0.1754, 0.406, 0.25], ["N", "2c", 0.3333, 0.6667, 0.25], ["N", "6h", 0.3303, 0.299, 0.25]], "starting_structure": "a measured one from the Crystallography Open Database"}, "notes": ["Our conductivity of pure β-Si3N4 is about twice the measured one in r²SCAN and HSE06, and 1.5 times in PBEsol. Li and others (1999) found 69 W/(m K) across c and 180 along it, in single grains of a ceramic, and Tatsumi, Togo and Tanaka (arXiv:1612.08480), who quote that, calculated nearly the same. We haven't explained the gap, though fresh force constants in PBEsol gave our own value again within 5%. So our conductivities, and the shares by which defects lower them, may be much too high."], "run_times": ["r²SCAN relaxation of the host in VASP (14 atoms): 179 s on 16 vCPUs (AMD EPYC).", "r²SCAN single point of the host's supercell in VASP, 10 runs (84 to 210 atoms): 38 to 352 s each on 32 vCPUs (AMD EPYC, Intel Xeon).", "r²SCAN force constants of the host in VASP, 14 runs (210 atoms): 1,010 to 2,365 s each on 32 vCPUs (AMD EPYC, Intel Xeon).", "the choice of shaken supercells: 3 s on 4 vCPUs (Intel Xeon).", "r²SCAN forces in a shaken supercell of the host in VASP, 46 runs (70 atoms): 49 to 383 s each on 32 vCPUs (AMD EPYC, Intel Xeon).", "r²SCAN forces in a shaken supercell of the host in VASP, 20 runs (42 to 56 atoms): 159 to 753 s each on 16 vCPUs (AMD EPYC, Intel Xeon).", "PBEsol relaxation of the host in VASP (14 atoms): 210 s on 16 vCPUs (Intel Xeon).", "PBEsol Born charges of the host in VASP (14 atoms): 40 s on 32 vCPUs (AMD EPYC).", "the fit of the host's anharmonic force constants, 2 runs: 22 to 40 s each on 16 vCPUs (AMD EPYC).", "three-phonon and isotope scattering in phono3py, 3 runs: 477 to 639 s each on 16 vCPUs (AMD EPYC).", "four-phonon scattering in FourPhonon, 12 runs: 30 to 57 s each on 16 vCPUs (AMD EPYC, Intel Xeon).", "three-phonon scattering near Γ, on finer meshes, in phono3py, 51 runs: 191 to 616 s each on 16 vCPUs (AMD EPYC, Intel Xeon).", "the pure crystal's Boltzmann equation in phono3py, 3 runs: 66 to 100 s each on 16 vCPUs (AMD EPYC, Intel Xeon).", "HSE06 single point of the host's supercell in VASP, 20 runs (84 atoms): 103 to 222 s each on 32 vCPUs (AMD EPYC, Intel Xeon).", "r²SCAN relaxation of the host, with the hybrid's change in its forces and stress added, in VASP, 2 runs (14 atoms): 81 to 462 s each on 16 vCPUs (AMD EPYC, Intel Xeon).", "HSE06 force constants of the host in VASP, 14 runs (84 atoms): 407 to 822 s each on 32 vCPUs (AMD EPYC, Intel Xeon).", "r²SCAN force constants of the host in VASP, 14 runs (84 atoms): 236 to 478 s each on 16 vCPUs (AMD EPYC, Intel Xeon).", "PBEsol single point of the host's supercell in VASP, 3 runs (84 atoms): 20 to 31 s each on 32 vCPUs (AMD EPYC, Intel Xeon).", "PBEsol force constants of the host in VASP, 14 runs (84 atoms): 159 to 319 s each on 16 vCPUs (AMD EPYC, Intel Xeon).", "PBEsol forces in a shaken supercell of the host in VASP, 46 runs (70 atoms): 31 to 1,625 s each on 32 vCPUs (AMD EPYC, Intel Xeon).", "PBEsol forces in a shaken supercell of the host in VASP, 20 runs (42 to 56 atoms): 81 to 334 s each on 16 vCPUs (AMD EPYC, Intel Xeon)."]}